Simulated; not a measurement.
{"formula": "SnH3SBr3", "space_group": "Pmc2_1", "property": "Bader charges", "method": {"name": "r²SCAN+rVV10, with Bader's analysis of the density", "program": "our DFT code", "known_error": "In our tests on over 100 crystals, our DFT code's and VASP's mean charges of an element differed by 0.01 e in the median, and by about 0.3 e at most, in perchlorates, where our DFT code's match a calculation with all the electrons."}, "notes": ["Sites are numbered by element in the order of the structure's list, and are given only where an element's atoms differ by 0.05 e or more.", "A Bader charge is not an oxidation state: in a salt it's usually smaller, and in an alloy it also counts how the atoms share the space.", "Our own script averages the atoms' charges, and gives any maximum of the density on a bond between two like atoms of a non-metal or metalloid to those atoms.", "The values leave out spin–orbit coupling.", "The remaining notes are on the crystal's structure and ground state.", "With spin–orbit coupling a gap in r²SCAN+rVV10 is usually too narrow, so it needn't be nearer the real one than the gap without."], "caution": "The crystal's structure or ground state is in some doubt; see the notes after the results.", "values": {"mean_charges_e": {"Sn": 1.18, "H": 0.16, "S": 0.22, "Br": -0.63}, "charges_of_unlike_sites_e": {"H1": 0.2, "H2": 0.14}, "mean_basin_volumes_Å3": {"Sn": 23.1, "H": 5.1, "S": 25.9, "Br": 39.4}}, "structure": {"cell": {"a": 5.836, "b": 7.977, "c": 8.112}, "sites": [["Sn", "2a", 0, 0.222, 0], ["H", "2b", 0.5, 0.2393, 0.2668], ["H", "4c", 0.3274, 0.4188, 0.3811], ["S", "2b", 0.5, 0.3104, 0.424], ["Br", "2a", 0, 0.0874, 0.348], ["Br", "2a", 0, 0.4479, 0.7243], ["Br", "2b", 0.5, 0.2154, 0.9949]], "relaxed_in": "r²SCAN+rVV10", "starting_structure": "a calculated one from the Alexandria database"}, "ground_state": {"method": "r²SCAN+rVV10", "program": "our DFT code", "energy_above_hull_meV_per_atom": 25, "magnetic_order": "none"}, "notes_on_the_results": {"notes": ["The basins leave out 3% of the cell, where the density is under 0.001 electrons per bohr³.", "The remaining notes are on the crystal's structure and ground state.", "The crystal's relaxation began in space group Pc with 16 atoms in the primitive cell, and ended within 0.03 Å of the higher symmetry of space group Pmc2_1.", "The crystal's strongest bonds, judged by their lengths, formed chains before its relaxation, and now form a three-dimensional network.", "At its size, the gap in r²SCAN+rVV10 is typically 20 to 40% too narrow, by our tests, and can be under half the real one."]}, "run_times": {"this_property": ["Our DFT code, r²SCAN+rVV10 single point with Bader charges (16 atoms, 112 k-points): 9 s on 16 vCPUs (AMD EPYC)."]}}